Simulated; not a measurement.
{"formula": "AlSb", "space_group": "F-43m", "property": "the gap in a hybrid whose exact exchange follows the crystal's screening at every distance", "method": {"name": "a range-separated dielectric-dependent hybrid, starting from the crystal as relaxed in r²SCAN+rVV10", "program": "dft", "run_in": "DD-RSH-CAM with spin–orbit coupling", "in_general": "DD-RSH-CAM (Chen et al., 2018, Phys. Rev. Materials 2, 073803) has full exact exchange at short range, and at long range a share 1/ε∞, by r²SCAN. Elements beyond Ni bring spin–orbit coupling, except beside some lanthanides. Zero-point motion is omitted. On 37 semiconductors without O or Cu, at measured cells, its mean error was 0.16 eV, and plain HSE06's 0.22. Many oxides' gaps are 0.5 to 1 eV too wide. The DFT code gives the permittivity, the screening and the levels. Our own scripts fit the range, and find the band edges, taking levels between the k-mesh's points from a like hybrid of shorter range."}, "notes": ["The share at long range is the inverse of the electronic permittivity, which by perturbation theory in r²SCAN is 10.2."], "values": {"band_gap_by_DD-RSH-CAM_in_eV": 1.59, "excess_of_the_least_direct_gap_over_the_band_gap_by_DD-RSH-CAM_in_eV": 0.63, "electronic_permittivity_by_r²SCAN": 10.15, "inverse_range_of_the_screening_in_Å⁻¹": 1.12}, "structure": {"cell": {"a": 6.159}, "sites": [["Al", "4a", 0, 0, 0], ["Sb", "4c", 0.25, 0.25, 0.25]], "relaxed_in": "r²SCAN+rVV10", "starting_structure": "a measured one from the Crystallography Open Database"}, "notes_on_the_results": {"notes": ["The DFT code calculated the crystal as relaxed in r²SCAN+rVV10, with no atom moved, and made its orbitals self-consistent in the dielectric-dependent hybrid DD-RSH-CAM. Here its share of exact exchange falls from 100% at short range to 9.9% at long range, and the rest is PBE's. The share is half way down when two electrons are 0.43 Å apart.", "The inverse range, μ = 1.12 Å⁻¹, is fitted to the screening, as calculated at 258 wavevectors in the random-phase approximation on r²SCAN's bands.", "Band gap in DD-RSH-CAM, with spin–orbit coupling: 1.59 eV, indirect, from Γ to a point near k = (0.89, 0, 0). The least direct gap is 2.22 eV, at Γ. Without the coupling the band gap is 1.80 eV. Here k is in the reciprocal axes of the conventional cell."]}, "run_times": {"this_calculation": ["r²SCAN DFPT permittivity and Born charges with their ground state (2 atoms, 6×6×6 k-mesh, 8×8×8 k-mesh for the field's response in a reduced basis): 19 s on 4 vCPUs (Intel Xeon).", "RPA@r²SCAN dielectric matrix at one q-point with its ground state (2 atoms, 2×2×2 k-mesh, 524 empty bands, 150 eV screening cutoff): 3 s on 4 vCPUs (Intel Xeon).", "DD-RSH-CAM single point (2 atoms, 6×6×6 k-mesh): 15 s on 16 vCPUs (Intel Xeon).", "DD-RSH-CAM's screened stand-in single point with band energies (2 atoms, 6×6×6 k-mesh, bands at 3 k-points): 9 s on 16 vCPUs (Intel Xeon).", "r²SCAN+SOC single point with band energies (2 atoms, 5×5×5 k-mesh, with a search for the band edges over many further k-points): 8 s on 4 vCPUs (Intel Xeon).", "DD-RSH-CAM+SOC single point (2 atoms, 6×6×6 k-mesh): 17 s on 16 vCPUs (Intel Xeon).", "DD-RSH-CAM's screened stand-in+SOC single point with band energies (2 atoms, 6×6×6 k-mesh, bands at 1 k-point): 22 s on 16 vCPUs (Intel Xeon).", "Together these used 19 vCPU-minutes."]}}